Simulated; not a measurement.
{"formula": "ZnO", "crystal": "ZnO", "space_group": "P6_3mc", "property": "how much a point defect lowers the lattice thermal conductivity", "of": {"defect": "Fe between the atoms", "charge": 3, "unpaired_electrons": 5, "masses_amu": {"Fe": 55.8}, "1e20_per_cm3_as_percent_of_the_atoms": 0.12}, "series": ["Defects between the atoms in ZnO, at a charge of +3, as scatterers of heat", "Fe between the atoms in ZnO, at each charge, as a scatterer of heat", "Fe between the atoms in different crystals, at a charge of +3, as a scatterer of heat"], "method": {"programs": "VASP 6.6.1 for the forces, phono3py 4.13 for three-phonon scattering and the Boltzmann equation, FourPhonon 1.3 for four-phonon scattering, and our own scripts for the sum over the three lowest branches, isotope scattering (by Tamura's formula), relaxations, force constants and T-matrix", "steps": ["The defect's spin and starting structure were taken from a separate search of ours in VASP, among several structures. ", "It was relaxed in r²SCAN in supercells of 72 and 192 sites, and from r²SCAN's structure in HSE06 and in PBEsol in 72, each at that method's own lattice constants, in a uniform background charge, with its spin held. Since one k-point can distort a defect in the small supercell, r²SCAN relaxed it there with 3 symmetric ones, and the force that one alone then leaves was taken out of the other two methods' relaxations. Its distances and stretching constants are given for the large supercell in r²SCAN, and for the small one in the other two. ", "In each of those, force constants were calculated for the guest and its first neighbours, and for any far-moved or spin-bearing atoms and their neighbours, by moves of ±0.02 Å, with symmetry used for equivalent atoms. In r²SCAN's small supercell that was done for the nearest 18 atoms, out to about the second neighbours, and every method takes the outer ones' part from there. HSE06 and PBEsol take the change from the small supercell to the large one from r²SCAN. Further out, to about 9 Å, the change in the force constants comes from the defect's strain and the pure crystal's third-order constants.", "Each phonon's rate of scattering is the T-matrix's, which holds to all orders for one defect in an endless crystal (after Mingo and others, 2010). It's averaged over the defect's orientations, multiplied by the concentration, and added to the phonon's other rates. A rate that is given for a frequency is a weighted mean over the phonons within about 12% of it, each scaled to it as the fourth power (or within about 20% and as the square, for the pure crystal's). So near a sharp resonance it can be far from the rate at that very frequency. Mass and bonds interfere, so their separate parts don't add up to the whole. A resonance here is a frequency at which one scattering channel's phase shift rises through an odd multiple of π/2, where that channel scatters as strongly as it can. It may be sharp or very broad, and is counted only if the shift goes on by at least 0.1π before it falls back. The shifts are found with the crystal's spectrum smoothed over about 0.2% of its highest frequency, so a resonance that needs a sharper feature of that spectrum, such as a flat band's edge, isn't counted. In 200 tests on coarser grids of frequencies and wavevectors, 96% gave the same result within 3%. In the others the lowest resonance moved by up to 60%, or was found on only one grid.", "The pure crystal was relaxed in each method, at 0 K and with no thermal expansion. HSE06's was relaxed in r²SCAN with the hybrid's change in the forces and stress added, as found in a supercell of 72 atoms.", "Its harmonic force constants come from moving each atom by ±0.02 Å, in r²SCAN in a supercell of 192 atoms. HSE06's and PBEsol's are those, plus the method's own difference from r²SCAN in 72 atoms. Each supercell has one k-point, away from Γ, and a cutoff of 420 eV. The dipoles' long-range part has VASP's Born charges in PBEsol, and the electronic permittivity in r²SCAN from our DFT code. It's multiplied by 1.09 in HSE06 and 0.88 in PBEsol, as fitted to their distant force constants.", "Its third- and fourth-order constants were fitted to the forces in small, randomly shaken supercells, in r²SCAN and in PBEsol. HSE06 has no fit of its own. It takes r²SCAN's, with the third order multiplied by 0.94, the ratio of the two methods' cubic forces in one shaken supercell.", "The conductivity is the lattice's alone, with three-phonon, four-phonon and natural isotope scattering, and is a mean over directions unless one is named. Relaxation times were summed over a mesh of 10,625 wavevectors, except in the three lowest branches, which our own script summed over 6,000 distinct ones that crowd towards Γ. There the three- and four-phonon rates are interpolated, with the three-phonon ones near Γ calculated on meshes two and four times as fine. For longer waves than were calculated, both are taken to fall as the square of the frequency. What the full solution of the Boltzmann equation adds to the relaxation times' result was taken from a mesh of 2,025 wavevectors, and the tunnelling between branches was added."], "known_error": "This method missed our pass mark against measurements at 300 K. For 11 impurities that give few free carriers, r²SCAN's added thermal resistivity is typically off by a factor of 1.6, either way, where the mark was 1.5. The worst three are off by 2.5 to 3, and the conductivity itself typically by 22%. Of 21 pairs of their samples that differ clearly, 15 are in the right order. A twelfth impurity gave no result. No oxide or interstitial is in that check. It's much worse for dopants that give free carriers. For five in Si, 3C-SiC and GaN, the measured added resistivity is typically four times r²SCAN's, and can be far more, probably because the carriers' own scattering is left out. So these values aren't those of a crystal with that many free carriers. The change in the force constants is cut off beyond the nearest atoms, in every method alike. Against r²SCAN's own forces for a frozen sound wave, on ten dopants, that put the bonds' part of the scattering off by about 10% in the middle of the acoustic band, and by a typical factor of 1.5 (2.7 at worst) at the lowest frequencies tested, either way. Against published calculations of 12 defects, r²SCAN's added resistivity is within 40% for nine. For three shallow dopants it's about two to four times smaller than theirs, which we haven't explained."}, "structure": {"host": {"sites_in_r²SCAN": [["Zn", "2b", 0.3333, 0.6667, -0.0003], ["O", "2b", 0.3333, 0.6667, 0.3793]], "starting_structure": "a measured one from the Crystallography Open Database"}, "the_guest's_place_in_r²SCAN_as_fractions_of_the_cell": [0.647, 0.293, 0.312], "nearby_atoms_in_r²SCAN_in_Å_from_the_guest_with_x_along_a_and_y_in_the_plane_of_a_and_b": [["Fe", 0.0, 0.0, 0.0], ["O", 0.0, -1.82, 0.26], ["O", -1.51, 1.08, 0.39], ["O", 1.51, 1.08, 0.39], ["O", 0.0, 0.1, -1.98], ["Zn", 0.0, 1.69, 1.98], ["Zn", 0.0, -2.0, -1.83], ["Zn", -1.75, 1.14, -1.81], ["Zn", 1.75, 1.14, -1.81], ["O", 0.0, 0.17, 3.14], ["Zn", 1.65, -2.71, 1.01], ["Zn", -1.65, -2.71, 1.01], ["Zn", 3.25, 0.12, 1.01], ["Zn", -3.25, 0.12, 1.01]]}, "notes": {"on all the methods": ["These values are for this defect alone, spread at random, with no clusters or precipitates. The higher concentrations may be far more than the crystal can dissolve.", "A charged defect comes with free carriers or with other defects that balance its charge, and their own scattering is left out, as is any heat that carriers conduct. For a shallow dopant, the free carriers can scatter more than the dopant does.", "The charge's pull on the ions is included only within the supercell. In 16 tests in r²SCAN, carrying it on to 11 Å by Coulomb's law typically raised the added resistivity by about 10% (from −4 to +21%), so it's probably a little low here, unless other charges screen that pull. The rates at the lowest frequencies typically rose by half, and at most nearly threefold, while some others fell. In 56 more tests it moved the lowest resonance by over 10% in about a tenth, and at most by a factor of two.", "Scattering by the defect's spin, or by its hopping between equivalent distortions, is left out.", "Spin–orbit coupling is left out.", "In r²SCAN, the added resistivity at 1e20 per cm³ changes by 4.4% without the finest mesh of wavevectors, by relaxation times, and by 0.39% if the second neighbours' own force constants come from the strain alone.", "The pure crystal's own force constants and scattering rates were calculated once beforehand, in 715 core-hours, which the runs below leave out.", "VASP prints its BRMIX warning once in a charged cell's first, rough run, since that starts from neutral atoms' density. That one is harmless."]}, "run_times": ["r²SCAN relaxation in VASP, 10 runs (73 to 193 atoms): 1,503 to 9,936 s each on 32 vCPUs (AMD EPYC, Intel Xeon).", "r²SCAN relaxation in VASP (73 atoms): 633 s on 16 vCPUs (AMD EPYC).", "r²SCAN force constants in VASP, 12 runs (73 atoms): 1,362 to 3,098 s each on 16 vCPUs (AMD EPYC, Intel Xeon).", "the change in the force constants, and the supercell's stability, 8 runs: 1 to 2 s each on 4 vCPUs (AMD EPYC, Intel Xeon).", "r²SCAN force constants in VASP, 9 runs (193 atoms): 6,112 to 21,426 s each on 32 vCPUs (AMD EPYC, Intel Xeon).", "the T-matrix, and the Boltzmann equation in phono3py, 3 runs: 177 to 247 s each on 16 vCPUs (Intel Xeon).", "the scattering's phase shifts, for any resonances, 3 runs: 52 to 73 s each on 16 vCPUs (AMD EPYC, Intel Xeon).", "HSE06 relaxation in VASP, 2 runs (73 atoms): 1,258 to 1,890 s each on 32 vCPUs (Intel Xeon).", "HSE06 single point, with the orbitals' phases, in VASP (73 atoms): 841 s on 32 vCPUs (Intel Xeon).", "HSE06 force constants in VASP, 9 runs (73 atoms): 2,914 to 4,509 s each on 32 vCPUs (AMD EPYC, Intel Xeon).", "PBEsol relaxation in VASP (73 atoms): 1,039 s on 16 vCPUs (AMD EPYC).", "PBEsol force constants in VASP, 3 runs (73 atoms): 798 to 2,946 s each on 16 vCPUs (AMD EPYC, Intel Xeon)."]}